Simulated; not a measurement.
{"formula": "C18H18N4NiO6", "space_group": "P-1", "property": "orbital make-up of the electronic states", "method": {"name": "r²SCAN+rVV10, with Löwdin's projections of the states", "program": "our DFT code", "known_error": "In our tests on 61 crystals, our DFT code and VASP agreed within 0.05 eV on a centre and 1 point on a share nine times in ten, but another choice of orbitals often changes a share by 10 to 60% of itself, and typically moves a centre by 0.1 eV, or by 0.3 for an early metal's d and 0.7 for a metal's p."}, "notes": ["Our DFT code projects the states on free atoms' orbitals, made orthogonal by Löwdin's method, and our own script averages over energy, so counts and shares are approximate.", "A shell's centre is the mean energy of the middle 80% of its filled states, over all its element's atoms, and its marks are the means around their 10% and 90% points. Its count includes its share of the bonds, so a formally empty shell has one too.", "Energies are from the valence-band top, and states are counted down to −12 eV. A shell may have gaps between its marks, so its centre is a mean and needn't be a level. Weight in a distant band can pull a mark far out, and the centre too.", "The shares of the highest filled and the lowest empty state are means over any states that are degenerate with them. Those within 0.3 eV can differ, since a flatter band nearby can outweigh that state.", "The rest of the states lies in shells that aren't named, such as most elements' outer s, or in no orbital, as between the atoms. Most metals' empty p shells aren't projected on, so their neighbours' counts and shares take in part of that weight.", "The remaining notes are on the crystal's structure and ground state.", "Without a U, the gap in r²SCAN+rVV10 of a compound with moments on an open d shell can be several times too narrow.", "r²SCAN+rVV10 can choose the wrong magnetic order, or give one to a crystal that really has none."], "caution": "Some of these results are doubtful; see the notes after them.", "values": {"filled_shells": {"N 2p": {"electrons_per_atom": 3.7, "centre_eV": -5.9, "lower_mark_eV": -11.0, "upper_mark_eV": -1.9}, "H 1s": {"electrons_per_atom": 0.6, "centre_eV": -6.9, "lower_mark_eV": -10.6, "upper_mark_eV": -3.9}, "Ni 3d": {"electrons_per_atom": 8.3, "centre_eV": -1.44, "lower_mark_eV": -4.4, "upper_mark_eV": -0.3}, "C 2p": {"electrons_per_atom": 2.6, "centre_eV": -5.32, "lower_mark_eV": -9.8, "upper_mark_eV": -1.3}, "O 2p": {"electrons_per_atom": 4.8, "centre_eV": -4.4, "lower_mark_eV": -8.4, "upper_mark_eV": -1.7}}, "shares_within_0.3_eV_of_the_valence_band_top_percent": {"Ni 3d": 47, "N 2p": 17, "O 2p": 16, "C 2p": 13, "H 1s": 1, "the rest": 7}, "shares_within_0.3_eV_of_the_conduction_band_bottom_percent": {"C 2p": 68, "O 2p": 26, "Ni 3d": 1, "H 1s": 1, "the rest": 3}, "shares_of_the_highest_filled_state_percent": {"Ni 3d": 41, "O 2p": 26, "N 2p": 18, "C 2p": 6, "H 1s": 1, "the rest": 9}, "shares_of_the_lowest_empty_state_percent": {"C 2p": 70, "O 2p": 25, "H 1s": 1, "the rest": 4}, "other_spins_edge_below_the_valence_band_top_eV": 0.19, "other_spins_edge_above_the_conduction_band_bottom_eV": 0.01, "top_and_bottom_have_opposite_spins": false}, "structure": {"cell": {"a": 6.868, "b": 8.457, "c": 8.707, "alpha": 99.91, "beta": 113.73, "gamma": 102.8}, "sites": [["N", "2i", 0.1334, 0.9864, 0.2519], ["N", "2i", 0.2656, 0.0645, 0.5415], ["H", "2i", 0.073, 0.6462, 0.0803], ["H", "2i", 0.1658, 0.4438, 0.2519], ["H", "2i", 0.1799, 0.2352, 0.3903], ["H", "2i", 0.2805, 0.9808, 0.909], ["H", "2i", 0.3188, 0.8468, 0.0108], ["H", "2i", 0.3172, 0.5332, 0.575], ["H", "2i", 0.316, 0.1362, 0.6664], ["H", "2i", 0.3782, 0.8254, 0.7348], ["H", "2i", 0.4148, 0.5433, 0.1349], ["Ni", "1a", 0, 0, 0], ["C", "2i", 0.138, 0.6844, 0.2215], ["C", "2i", 0.1703, 0.8488, 0.3116], ["C", "2i", 0.1902, 0.5725, 0.3191], ["C", "2i", 0.1917, 0.1106, 0.3928], ["C", "2i", 0.2544, 0.8971, 0.4952], ["C", "2i", 0.2755, 0.6231, 0.5022], ["C", "2i", 0.31, 0.7864, 0.5937], ["C", "2i", 0.3517, 0.279, 1.0026], ["C", "2i", 0.445, 0.4649, 0.04], ["O", "2i", 0.2004, 0.8805, 0.9299], ["O", "2i", 0.2338, 0.2324, 0.0764], ["O", "2i", 0.3928, 0.1788, 0.9015]], "relaxed_in": "r²SCAN+rVV10", "starting_structure": "a measured one from the Crystallography Open Database"}, "ground_state": {"method": "r²SCAN+rVV10", "program": "our DFT code", "energy_above_hull_meV_per_atom": 156, "magnetic_order": "ferromagnetic", "kind_of_order_is_decided_in_this_method": false}, "notes_on_the_results": {"notes": ["What a shell has below the lowest energy that is counted, as in the 2s bands of N, O and F, is left out, so its count can be short. That limit may run through a band here, so the marks and centres of N 2p and H 1s may depend on it.", "The remaining notes are on the crystal's structure and ground state.", "The magnetic order is undecided, since the lowest states are too close to rank with confidence.", "The gap depends on the order: in r²SCAN+rVV10 and on the same k-points, another state, with opposed spins and no net moment, has a gap that is 0.09 eV wider."]}, "run_times": {"this_property": ["Our DFT code, r²SCAN+rVV10 single point with density of states (47 atoms, 4×4×4 k-mesh, 504-point k-mesh for the density of states, spin-polarised): 7.5 min on 16 vCPUs (AMD EPYC)."]}}